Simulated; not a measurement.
{"formula": "K2Si4O9", "space_group": "P6_3/m", "property": "relaxed structure and ground state", "method": {"name": "revPBE", "program": "dft", "in_general": "The crystal is relaxed with density functional theory in a plane-wave PAW code, using revPBE, a GGA functional, with spin. DFT starts from a learned potential's guess (PET-MAD or PET-OMat) where that lies near the starting structure, and from the starting structure too where the guess goes far. A few collinear magnetic orders are tried wherever a moment survives, and the relaxation keeps the starting symmetry unless such an order lowers it. All this is at 0 K, for perfectly ordered crystals, without zero-point energy, spin–orbit coupling, a Hubbard U or long-range dispersion forces."}, "structure": {"cell": {"a": 6.784, "c": 9.683}, "sites": [["K", "4f", "1/3", "2/3", 0.0595], ["Si", "2b", 0, 0, 0], ["Si", "6h", 0.367, 0.1381, 0.25], ["O", "6h", 0.4969, 0.4222, 0.25], ["O", "12i", 0.0328, 0.7979, 0.6061]], "relaxed_in": "revPBE", "starting_structure": "a measured one from the Crystallography Open Database", "before_relaxation": {"space_group": "P6_3/m", "cell": {"a": 6.612, "c": 9.51}, "sites": [["K", "4f", "1/3", "2/3", 0.0578], ["Si", "2b", 0, 0, 0], ["Si", "6h", 0.3653, 0.1319, 0.25], ["O", "6h", 0.4915, 0.4181, 0.25], ["O", "12i", 0.023, 0.7909, 0.6061]]}}, "values": {"volume_Å3_per_atom": 12.86, "density_g_per_cm3": 2.88, "formation_energy_eV_per_atom": -2.449, "band_gap_eV": 4.63, "least_direct_gap_eV": 4.95, "magnetic_order": "none"}, "measured": ["Measured at an unlisted temperature: a = 6.612 Å and c = 9.510 Å (Swanson and Prewitt, American Mineralogist 68, 581, 1983; COD 9000877). That crystal was made under high pressure. The relaxed volume is 7.2% larger. In the measured cell, the relaxed fractional coordinates put every atom within 0.06 Å of its measured place."], "notes_on_the_results": {"notes": ["Relaxed K₂Si₄O₉: space group P6_3/m, 30 atoms in the primitive cell, 12.86 Å³ per atom, 2.88 g/cm³", "Neighbours: K has 12 O at 2.91 to 3.37 Å [3 more O at 4.03 Å]. Si1 has 6 O at 1.81 Å [SiO₆ octahedron]. Si2 has 4 O (2 at 1.62, 1 at 1.67 and 1 at 1.69 Å) [SiO₄ tetrahedron, angles 104 to 119°]. O1 has 2 Si at 1.67 and 1.69 Å (134° apart) and 4 K (2 at 3.04 and 2 at 3.37 Å). O2 has 2 Si at 1.62 and 1.81 Å (143° apart) and 2 K at 2.91 and 3.06 Å. The shortest Si–Si distance is 3.10 Å, K–Si 3.49 Å and K–K 3.69 Å.", "Formation energy: −2.449 eV per atom, from bcc K (space group Im-3m), Si (space group Fd-3m) and O₂ molecules.", "Magnetism: no moments survive from a start with parallel spins.", "Band gap (revPBE): 4.63 eV, indirect, from M to Γ. The least direct gap is 4.95 eV, at Γ."]}, "run_times": {"this_calculation": ["The learned potential PET-MAD, first guess at the structure, which DFT may not use (30 atoms): 11 s on 4 vCPUs (AMD EPYC).", "revPBE single point, 2 runs (30 atoms): 12 s (144 k-points) and 14 s (48 k-points, spin-polarised) on 4 vCPUs (AMD EPYC).", "revPBE relaxation (30 atoms, 48 k-points, 7 steps): 7 s on 16 vCPUs (AMD EPYC).", "revPBE single point with band energies (30 atoms, 48 k-points, bands at 38 k-points): 6 s on 16 vCPUs (AMD EPYC).", "revPBE single point with band energies (30 atoms, 48 k-points, bands at 10 k-points): 8 s on 4 vCPUs (AMD EPYC).", "Together these used 6.5 vCPU-minutes."]}}